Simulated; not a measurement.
{"series": "Core levels of the products of the adsorption of B2H6 on monoclinic HfO₂(-111)", "what_changes": "how the surface is ended", "about": "These values are gathered from the members' own records, and the series may have further members that aren't given here. A pair of members is compared in the methods that have both. The methods disagree on it if two put it in opposite orders, each by more than any stated margin, and it's otherwise too close to tell if one is within that margin. Signs are counted likewise. A percentage is null where the mean size is within the margin. Agreement between methods doesn't show that they're right.", "quantities": [{"quantity": "B 1s binding energy from the clean face's vacuum level, in eV", "methods_and_checks": ["Plane-wave PAW DFT in VASP 6.6.1, as the difference of total energies with and without a core hole, corrected on a surface for the hole's periodic images. Each functional takes the same structure, which r²SCAN+rVV10 in our DFT code relaxed, mostly from a learned potential's proposal. Each element's binding energies are tied to one measured line, so the functionals' agreement on their size shows little, and it's their changes between members that test them. The runs have a frozen core, and on our test molecules r²SCAN's 2p shifts of Al, Si, P and S were on average 6 to 7% larger than all-electron PySCF's, by up to 0.6 eV, and some metals' were off by as large a share or more. A small shift whose initial- and final-state parts nearly cancel can be off by a larger one. A member with unlike atoms of an element gives the sort that its note names. Unless the quantity names an element, that atom can be of another element from one member to the next, as the one that binds comes first. Outside metals each face has its own zero, its vacuum level, so a change of binding energy between faces includes that of their potentials, and spectra wouldn't show it as it stands. Members can differ in their site and coverage, and their own records have the known errors."], "members": [{"member": "bare monoclinic HfO₂(-111)", "note": "1s of B in B2H6, bonded to 3 H, and to O of the surface; its sort is unchecked against measurements", "r²SCAN": 195.71, "HSE06": 195.64, "PBEsol": 195.83}, {"member": "hydroxylated monoclinic HfO₂(-111), with 2.3 terminal OH and 2.3 bridging OH per nm²", "note": "1s of B in B2H6, bonded to 3 H, and to O of the surface; its sort is unchecked against measurements", "r²SCAN": 195.62, "HSE06": 195.52, "PBEsol": 195.7}], "agreement": {"margin": 0.1, "all methods": {"on_each_member's_sign": {"agree": 2, "disagree": 0}, "on_each_pair's_order": {"agree": 0, "disagree": 0, "too_close_to_tell": 1}}, "HSE06 against r²SCAN": {"on_each_member's_sign": {"agree": 2, "disagree": 0}, "on_each_pair's_order": {"agree": 0, "disagree": 0, "too_close_to_tell": 1}, "mean_difference": -0.085, "mean_absolute_difference_as_percent_of_the_mean_size": 0.0, "mean_absolute_difference_in_changes_between_members_as_percent_of_their_mean_size": null}, "PBEsol against r²SCAN": {"on_each_member's_sign": {"agree": 2, "disagree": 0}, "on_each_pair's_order": {"agree": 0, "disagree": 0, "too_close_to_tell": 1}, "mean_difference": 0.1, "mean_absolute_difference_as_percent_of_the_mean_size": 0.1, "mean_absolute_difference_in_changes_between_members_as_percent_of_their_mean_size": null}}}, {"quantity": "shift from free B2H6's B bonded to 4 H and B, in eV", "methods_and_checks": ["Plane-wave PAW DFT in VASP 6.6.1, as the difference of total energies with and without a core hole, corrected on a surface for the hole's periodic images. Each functional takes the same structure, which r²SCAN+rVV10 in our DFT code relaxed, mostly from a learned potential's proposal. Each element's binding energies are tied to one measured line, so the functionals' agreement on their size shows little, and it's their changes between members that test them. The runs have a frozen core, and on our test molecules r²SCAN's 2p shifts of Al, Si, P and S were on average 6 to 7% larger than all-electron PySCF's, by up to 0.6 eV, and some metals' were off by as large a share or more. A small shift whose initial- and final-state parts nearly cancel can be off by a larger one. A member with unlike atoms of an element gives the sort that its note names. Unless the quantity names an element, that atom can be of another element from one member to the next, as the one that binds comes first. Outside metals each face has its own zero, its vacuum level, so a change of binding energy between faces includes that of their potentials, and spectra wouldn't show it as it stands. Members can differ in their site and coverage, and their own records have the known errors."], "members": [{"member": "bare monoclinic HfO₂(-111)", "note": "1s of B in B2H6, bonded to 3 H, and to O of the surface; counted from free B2H6's B bonded to 4 H and B; its sort is unchecked against measurements", "r²SCAN": -1.09, "HSE06": -1.0, "PBEsol": -1.18}, {"member": "hydroxylated monoclinic HfO₂(-111), with 2.3 terminal OH and 2.3 bridging OH per nm²", "note": "1s of B in B2H6, bonded to 3 H, and to O of the surface; counted from free B2H6's B bonded to 4 H and B; its sort is unchecked against measurements", "r²SCAN": -1.18, "HSE06": -1.13, "PBEsol": -1.31}], "agreement": {"margin": 0.1, "all methods": {"on_each_member's_sign": {"agree": 2, "disagree": 0}, "on_each_pair's_order": {"agree": 0, "disagree": 0, "too_close_to_tell": 1}}, "HSE06 against r²SCAN": {"on_each_member's_sign": {"agree": 2, "disagree": 0}, "on_each_pair's_order": {"agree": 0, "disagree": 0, "too_close_to_tell": 1}, "mean_difference": 0.07, "mean_absolute_difference_as_percent_of_the_mean_size": 6.2, "mean_absolute_difference_in_changes_between_members_as_percent_of_their_mean_size": null}, "PBEsol against r²SCAN": {"on_each_member's_sign": {"agree": 2, "disagree": 0}, "on_each_pair's_order": {"agree": 0, "disagree": 0, "too_close_to_tell": 1}, "mean_difference": -0.11, "mean_absolute_difference_as_percent_of_the_mean_size": 9.7, "mean_absolute_difference_in_changes_between_members_as_percent_of_their_mean_size": null}}}, {"quantity": "shift from the substrate's own line, of a surface atom that the species has changed, in eV", "methods_and_checks": ["Plane-wave PAW DFT in VASP 6.6.1, as the difference of total energies with and without a core hole, corrected on a surface for the hole's periodic images. Each functional takes the same structure, which r²SCAN+rVV10 in our DFT code relaxed, mostly from a learned potential's proposal. Each element's binding energies are tied to one measured line, so the functionals' agreement on their size shows little, and it's their changes between members that test them. The runs have a frozen core, and on our test molecules r²SCAN's 2p shifts of Al, Si, P and S were on average 6 to 7% larger than all-electron PySCF's, by up to 0.6 eV, and some metals' were off by as large a share or more. A small shift whose initial- and final-state parts nearly cancel can be off by a larger one. A member with unlike atoms of an element gives the sort that its note names. Unless the quantity names an element, that atom can be of another element from one member to the next, as the one that binds comes first. Outside metals each face has its own zero, its vacuum level, so a change of binding energy between faces includes that of their potentials, and spectra wouldn't show it as it stands. Members can differ in their site and coverage, and their own records have the known errors."], "members": [{"member": "bare monoclinic HfO₂(-111)", "note": "4f7/2 of surface Hf bonded to 6 O and 2 H, and to B of the species; its sort is unchecked against measurements", "r²SCAN": 0.11, "HSE06": 0.12, "PBEsol": 0.08}, {"member": "hydroxylated monoclinic HfO₂(-111), with 2.3 terminal OH and 2.3 bridging OH per nm²", "note": "1s of surface O bonded to H and Hf, and to B of the species; its sort is unchecked against measurements", "r²SCAN": 3.25, "HSE06": 3.24, "PBEsol": 3.07}], "agreement": {"margin": 0.1, "all methods": {"on_each_member's_sign": {"agree": 1, "disagree": 0, "too_close_to_tell": 1}, "on_each_pair's_order": {"agree": 1, "disagree": 0}}, "HSE06 against r²SCAN": {"on_each_member's_sign": {"agree": 2, "disagree": 0}, "on_each_pair's_order": {"agree": 1, "disagree": 0}, "mean_difference": 0.0, "mean_absolute_difference_as_percent_of_the_mean_size": 0.6, "mean_absolute_difference_in_changes_between_members_as_percent_of_their_mean_size": 0.6}, "PBEsol against r²SCAN": {"on_each_member's_sign": {"agree": 1, "disagree": 0, "too_close_to_tell": 1}, "on_each_pair's_order": {"agree": 1, "disagree": 0}, "mean_difference": -0.105, "mean_absolute_difference_as_percent_of_the_mean_size": 6.3, "mean_absolute_difference_in_changes_between_members_as_percent_of_their_mean_size": 4.8}}}]}